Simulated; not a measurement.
{"formula": "YTeF", "space_group": "P4/nmm", "property": "spin–orbit splittings at the band edges", "method": {"name": "r²SCAN with spin–orbit coupling", "program": "dft", "known_error": "In our tests on 11 semiconductors with no atom heavier than tellurium, r²SCAN's split-off energies were typically 5% under the measured ones (in Carrier and Wei, arXiv:cond-mat/0403409), while its gaps are usually too narrow, and its spin splittings have had only one test against measurement (Sakano et al., arXiv:1205.3005)."}, "notes": ["The bands, and so the gap, were made self-consistent with spin–orbit coupling, with no atom moved.", "The crystal has an inversion, which with time reversal keeps every level twofold, so no band's spins are split.", "The remaining notes are on the crystal's structure and ground state.", "The gap in r²SCAN is typically 20 to 30% too narrow, by our tests.", "With spin–orbit coupling a gap in r²SCAN is usually too narrow, so it needn't be nearer the real one than the gap without."], "caution": "The crystal's structure or ground state is in some doubt; see the notes after the results.", "structure": {"origin_choice": 2, "cell": {"a": 3.892, "c": 9.146}, "sites": [["Y", "2c", 0.25, 0.25, 0.1624], ["Te", "2c", 0.25, 0.25, 0.6824], ["F", "2a", 0.75, 0.25, 0]], "relaxed_in": "r²SCAN", "starting_structure": "a calculated one from the Alexandria database"}, "values": {"r²SCAN_gap_without_the_coupling_eV": 1.34, "r²SCAN_gap_with_the_coupling_eV": 1.09, "valence_top_at": "Γ", "conduction_bottom_at": "Γ", "valence_spin_splitting_meV": 0, "valence_spin_splitting_coefficient_α_eV_Å": 0, "conduction_spin_splitting_meV": 0, "conduction_spin_splitting_coefficient_α_eV_Å": 0}, "ground_state": {"method": "r²SCAN", "program": "dft", "energy_above_hull_meV_per_atom": 98, "magnetic_order": "none"}, "notes_on_the_results": {"notes": ["Without the coupling, neither edge is a threefold level that lies clear of the other bands, so no split-off energy is given.", "The remaining notes are on the crystal's structure and ground state.", "The crystal's relaxation moved far from the starting structure.", "Another structure of this formula, one built by analogy in space group P2_1/m, lies 49 meV per atom below the crystal."]}, "run_times": {"this_property": ["r²SCAN+SOC single point with band energies (6 atoms, 64 k-points, with a search for the band edges over many further k-points): 6 s on 16 vCPUs (AMD EPYC)."]}}